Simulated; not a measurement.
{"formula": "SrCa2YAu4", "space_group": "R-3m", "property": "Bader charges", "method": {"name": "r²SCAN, with Bader's analysis of the density", "program": "our DFT code", "known_error": "In our tests on over 100 crystals, our DFT code's and VASP's mean charges of an element differed by 0.01 e in the median, and by about 0.3 e at most, in perchlorates, where our DFT code's match a calculation with all the electrons."}, "notes": ["A Bader charge is not an oxidation state: in a salt it's usually smaller, and in an alloy it also counts how the atoms share the space.", "Our own script averages the atoms' charges, and gives any maximum of the density on a bond between two like atoms of a non-metal or metalloid to those atoms.", "Electrons between the atoms, as in an electride, count as an atom's unless the density has a maximum there.", "The values leave out spin–orbit coupling."], "values": {"mean_charges_e": {"Sr": 1.35, "Ca": 1.38, "Y": 1.74, "Au": -1.46}, "mean_basin_volumes_Å3": {"Sr": 18.8, "Ca": 13.9, "Y": 15.7, "Au": 33.0}}, "structure": {"cell": {"a": 5.126, "c": 25.605}, "sites": [["Sr", "3a", 0, 0, 0], ["Ca", "6c", 0, 0, 0.2495], ["Y", "3b", 0, 0, 0.5], ["Au", "6c", 0, 0, 0.1316], ["Au", "6c", 0, 0, 0.3832]], "relaxed_in": "r²SCAN", "starting_structure": "a calculated one from the Alexandria database"}, "ground_state": {"method": "r²SCAN", "program": "our DFT code", "energy_above_hull_meV_per_atom": 46, "magnetic_order": "none"}, "run_times": {"this_property": ["Our DFT code, r²SCAN single point with Bader charges (8 atoms, 500 k-points): 19 s on 4 vCPUs (AMD EPYC)."]}}